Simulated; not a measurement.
{"formula": "Bi2O2(SeO4)", "space_group": "Ccce", "property": "point defect", "of": {"defect": "La on Bi's site"}, "method": {"name": "HSE06 supercell at one k-point, with the atoms held where r²SCAN left them after a search in PBEsol, and corrected for its size", "program": "VASP 6.6.1, with our DFT code for the band gap and the permittivities, and pydefect 0.10.1 for the correction", "known_error": "This sort of defect wasn't checked systematically, but donors' levels deeper than 0.1 eV were 0.3 eV from measured ones on average, and anion vacancies' 0.5 eV; it binds localised holes less deeply than our study in r²SCAN, by up to 2 eV in the widest gaps."}, "notes": ["Charges from +4 to −2 were calculated, in a supercell of 72 atoms whose images lie 10.0 Å apart. There, at one mean-value k-point, away from Γ, VASP relaxed 22 defect structures with PBEsol, and then, with r²SCAN, the best at each charge that the defect held. A relaxation stops, often at its first step in the second functional, once it is predicted to gain under 4 meV more in the first or 8 meV in the second, and that gain is counted. One that runs out of steps may have up to 50 meV left. The size correction (after Kumagai and Oba) uses a static permittivity of 23 to 63 by axis.", "Where La has a partly filled d or f shell, its levels are less sure, since its structures and spins come from semilocal functionals, and a hybrid too can misplace such a shell.", "An electron that might trap itself beside it wasn't sought. This La has its usual valence at a charge of 0, so at −2 the last electrons may be trapped on the host's atoms beside it. Only the nearest neighbours are listed, so longer bonds may be left out.", "In such a compound of Bi, HSE06's gap may be too wide as well as too narrow, and the levels' depths err with it.", "The remaining notes are on the crystal's structure and ground state.", "With spin–orbit coupling a gap in r²SCAN is usually too narrow, so it needn't be nearer the real one than the gap without."], "caution": "Some of these results are doubtful; see the notes after them.", "values": {"host_band_gap_eV": 3.53, "stable_charges": null, "transition_levels": [{"charges": "+3/0", "above_valence_band_eV": null, "below_conduction_band_eV": null}, {"charges": "0/-2", "above_valence_band_eV": null, "below_conduction_band_eV": null}]}, "structure": {"origin_choice": 2, "cell": {"a": 5.727, "b": 15.221, "c": 5.746}, "sites": [["Bi", "8f", 0, 0.5788, 0.25], ["Se", "4a", 0, 0.25, 0.25], ["O", "8h", 0.25, 0, 0.0116], ["O", "16i", 0.1569, 0.1803, 0.4063]], "relaxed_in": "r²SCAN", "starting_structure": "a guess, made by putting other elements into another crystal's structure, and relaxing or resizing it with learned potentials"}, "ground_state": {"method": "r²SCAN", "program": "our DFT code", "energy_above_hull_meV_per_atom": 9, "magnetic_order": "none"}, "notes_on_the_results": {"notes": ["VASP then ran HSE06 on six of the defect's structures and on the perfect cell, with the atoms held. Those are the states that were stable in r²SCAN or might become so, with any other spin that lay lowest in PBEsol but that neither of the two could hold, and the hybrid hasn't tested any other charge. The valence-band top is the perfect cell's highest level, moved by r²SCAN's step from its k-point to the true top, and the gap of 3.5 eV is HSE06's by our DFT code. These values leave out spin–orbit coupling, which narrows the ground state's gap by 0.48 eV.", "The study in r²SCAN has these doubts. At a charge of −2, but for the move of the conduction-band bottom to HSE06's, electrons are bound hardly more deeply than in the perfect crystal, if at all, and may lie on the host. So that charge isn't counted. The closed shell at a charge of +2 came out unstable beside a stable open one, from whose structure it wasn't started. So a lower form or spin of it may have been missed, and its energy and levels aren't settled. A hole traps itself beside it by 0.56 eV, and in the perfect crystal by 0.65 eV, so the defect hardly binds it, and the energy and levels at a charge of +1 aren't counted. Whether a charge more negative than 0 is stable isn't known, since that turns on an energy that this method can't give. The hybrid ran only on its structures, so a level beside a charge of +2, +1 and −2 isn't settled here either.", "As the Fermi level rises through the gap, the defect's charge seems to go from +3 to 0, then −2. (+3/0) isn't settled, and came out 0.63 eV above the valence-band top and 2.90 eV below the conduction-band bottom. It takes more than one electron at once (negative U), and there the charge +2 lies 0.34 eV higher and +1 lies 0.52 eV higher. (0/−2) isn't settled, and came out 2.79 eV above the valence-band top and 0.74 eV below the conduction-band bottom. It takes more than one electron at once (negative U), and there the charge −1 lies 0.71 eV higher.", "Counting from the valence-band top, the study from r²SCAN's energies, in the same gap, has (+3/+1) at 0.48 eV; (+1/0) at 0.57 eV; (0/−2) at 2.71 eV. That study's energy at a charge of +1 isn't plain r²SCAN's, whose self-interaction tends to spread a carrier. The trapped hole's energy is taken from its orbital, as calculated in the same structure without that carrier. Not all of that study's levels are settled.", "At a charge of 0, it has 8 O at 2.45 to 2.57 Å, where Bi had 8 O at 2.32 to 2.66 Å. At a charge of −2, it has 8 O at 2.45 to 2.63 Å, where Bi had 8 O at 2.32 to 2.66 Å. At a charge of +3, with one unpaired electron and 93% of the atoms' spin on two O, it has 8 O at 2.41 to 2.57 Å, where Bi had 8 O at 2.32 to 2.66 Å, and lies 0.5 Å off the site, and one O atom has moved 0.9 Å off its site, and two O have formed a bond of 1.36 Å.", "At a charge of +3, HSE06 leaves a force of 1.4 eV/Å, net of any in the perfect cell, on an atom, so that state might gain up to some tenths of an eV by relaxing. With self-interaction taken out, the study in r²SCAN traps a hole 0.57 eV from the valence-band top, at a charge of +1. Methods can differ by half an eV or more on such a carrier, even on one structure.", "The remaining notes are on the crystal's structure and ground state.", "Without spin–orbit coupling, a wide gap in r²SCAN of an oxide of Bi is typically within about 10% of the measured edge of absorption."]}, "run_times": {"this_property": ["Our DFT code, r²SCAN single point, 2 runs (18 atoms): 10 s (36 k-points) and 22 s (160 k-points) on 4 vCPUs (AMD EPYC).", "Our DFT code, HSE06 single point with band energies (18 atoms, 36 k-points, bands at 3 k-points): 70 s on 16 vCPUs (AMD EPYC).", "Our DFT code, r²SCAN single point with band energies (18 atoms, 72 k-points, bands at 4 k-points): 17 s on 4 vCPUs (AMD EPYC).", "Our DFT code, r²SCAN DFPT Γ-point phonons, permittivity and Born charges with their ground state (18 atoms, 75 k-points, further k-points of its own for the field's response): 56 s on 16 vCPUs (AMD EPYC).", "pydefect, finite-size charge corrections, 34 runs: 1 to 5 s each on 4 vCPUs (AMD EPYC), summing to 83 s.", "Its runs, timed or not, include those on the perfect crystal, and the semilocal search for the defect's structures."]}}